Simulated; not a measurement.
{"material": "amorphous Zr₆₃Si₂₂Hf₁₅ oxynitride with 11% N", "family": "amorphous high-κ oxides", "design": {"base": "Zr", "second": "Si", "second_percent": 22, "third": "Hf", "third_percent": 15, "fourth": null, "fourth_percent": 0, "nitrogen": 11}, "nominal_atomic_percent": {"Hf": 5.18, "N": 7.2, "O": 58.27, "Si": 7.6, "Zr": 21.76}, "method": "One cell of this glass, which learned potentials quenched from the melt and DFT then relaxed. One cell's values scatter about the glass's. Springs kept the hot anions from pairing. So fast a quench leaves more disorder than a real glass has, and the composition may really crystallise or unmix. VASP then calculated the cells in r²SCAN+rVV10 at one k-point, without spin. A cell counts as relaxed if no force is over 0.15 eV/Å. A learned potential proposes how the ions follow a strain or a field, and directions in which it slides are pinned. That can leave one cell's modulus a fifth too high. The moduli are Voigt's averages, an upper bound. Neighbours are counted within 1.32 times the cation's usual distance to its three nearest anions, and their means are over the cations. The mean bond length averages each kind of bond's median. The formation energy is from the elements' crystals and molecules, whose runs had their own cutoff and k-meshes, with no correction. The electrons' responses are plain r²SCAN's. The spectrum is of independent electrons on a finer mesh, with the empty bands raised by HSE06's shift. Tauc's line is fitted where α is 30,000 to 200,000 per cm, and no gap is given where it ends well below the cells' lowest transitions. The index is at 633 nm, from ε∞ in a finite field, with that spectrum's dispersion.", "check_against_measurements": {"summary": "Against measurements on dense films and bulk glasses of oxides and oxynitrides, this method's mean error, and its root-mean-square error in a change, were: density 1% low and 5% (45 cases); Young's modulus 18% low and 21% (29 cases); index 1% high and 3% (34 cases); dielectric constant κ 3% low and 37% (76 cases); Tauc gap 13% low and 23% (31 cases, and 1 with no value). Over amorphous materials of all sorts, they were 1% high and 2% for 50 bond lengths, and 1% high and 13% for 53 coordination numbers. No formation energy or thermal conductivity was compared.", "properties": {"density": {"bar": "met", "least_change_taken_as_resolved": "12%"}, "Young's modulus": {"bar": "missed, with an error in a change of 21% (23% among films), against a bar of 11% and 64% for predicting no change", "least_change_taken_as_resolved": "26%"}, "refractive index": {"bar": "missed, with an error in a change of 4.1% among films, against a bar of 3.5% and 19% for predicting no change", "least_change_taken_as_resolved": "7%"}, "dielectric constant κ": {"bar": "missed, with an error in a change of 37% (45% among films), against a bar of 15% and 90% for predicting no change", "least_change_taken_as_resolved": "57%"}, "Tauc gap": {"bar": "missed, with an error in a change of 23%, against a bar of 9% and 39% for predicting no change", "least_change_taken_as_resolved": "26%"}, "mean bond length": {"bar": "missed, with an error in a change of 2.7% among films, against a bar of 2% and 22% for predicting no change", "least_change_taken_as_resolved": "4%"}, "mean coordination number": {"bar": "missed, with an error in a change of 13% (15% among films), against a bar of 10% and 69% for predicting no change", "least_change_taken_as_resolved": "17%"}}}, "known_limit": "In the comparison with measurements, five of nine films with much La or Zr had a calculated κ of 1.6 to 1.8 times the measured one, though two of LaLuO₃ had a third too little. So a rise in κ that comes from adding either may not be real.", "atoms_in_the_cell": {"Hf": 5, "N": 8, "O": 60, "Si": 8, "Zr": 23}, "density_g_per_cm3": 5.415, "youngs_modulus_gpa": 113.044, "mean_coordination": 5.639, "mean_bond_length_angstrom": 2.053, "formation_energy_ev_per_atom": -3.257, "static_dielectric_constant": 18.509, "refractive_index": 2.116, "tauc_gap_ev": 4.301, "bulk_modulus_gpa": 91.232, "shear_modulus_gpa": 43.697, "electronic_dielectric_constant": 4.311, "hse06_gap_between_levels_at_gamma_ev": 4.599, "failures": [], "structure_from_the_learned_potential": {"cubic_cell_side_angstrom": 10.967, "positions_angstrom": {"Hf": [[8.921, 5.295, 8.855], [9.476, 8.311, 8.697], [6.167, 7.403, 8.634], [0.622, 10.838, 8.241], [4.412, 5.177, 3.338]], "N": [[8.33, 2.037, 3.02], [3.073, 3.658, 3.656], [9.304, 6.777, 10.352], [5.85, 9.014, 7.137], [9.968, 10.069, 3.947], [6.258, 2.732, 8.087], [4.043, 7.071, 8.859], [4.17, 4.269, 7.335]], "O": [[8.038, 7.015, 8.037], [6.6, 8.297, 4.69], [6.504, 7.333, 2.314], [10.891, 2.954, 2.933], [2.577, 0.248, 8.077], [4.224, 8.541, 3.635], [3.139, 8.573, 6.525], [7.229, 10.592, 3.79], [7.196, 0.766, 6.174], [7.909, 4.939, 1.755], [1.739, 6.435, 10.738], [10.435, 0.331, 1.177], [9.17, 6.851, 4.751], [4.743, 0.515, 4.157], [8.986, 9.339, 7.076], [9.163, 7.38, 2.18], [1.627, 8.722, 3.274], [0.365, 10.627, 6.316], [3.292, 1.204, 1.851], [8.487, 4.596, 6.951], [3.604, 6.018, 5.085], [0.522, 7.376, 5.485], [5.889, 7.065, 10.734], [2.237, 3.605, 0.976], [5.919, 3.162, 10.802], [0.02, 4.726, 0.782], [5.769, 2.694, 2.376], [0.447, 3.707, 6.636], [10.089, 10.136, 9.751], [7.171, 0.335, 8.844], [1.855, 2.951, 8.752], [10.427, 6.47, 7.704], [6.173, 5.427, 4.335], [5.81, 6.395, 6.789], [1.515, 10.696, 10.514], [10.62, 1.601, 8.234], [0.156, 8.803, 0.855], [9.1, 4.247, 4.384], [10.062, 1.647, 5.021], [6.613, 5.13, 8.905], [1.357, 0.59, 4.112], [4.946, 0.662, 7.417], [3.891, 1.615, 10.253], [4.63, 4.97, 1.306], [8.222, 3.632, 10.078], [0.631, 8.731, 8.406], [3.13, 6.542, 2.38], [0.453, 6.405, 2.667], [2.919, 2.259, 6.057], [4.738, 9.948, 9.839], [3.333, 8.653, 1.098], [3.532, 4.762, 9.891], [0.891, 4.939, 4.673], [7.548, 8.777, 9.819], [5.347, 10.481, 1.289], [10.668, 4.135, 9.099], [7.731, 9.494, 1.352], [7.734, 1.038, 0.634], [5.881, 3.027, 5.322], [2.081, 5.621, 7.679]], "Si": [[6.707, 3.589, 9.465], [10.918, 0.225, 4.856], [3.608, 5.496, 8.375], [0.056, 10.234, 0.142], [2.955, 8.161, 2.638], [9.611, 2.756, 3.9], [6.528, 1.134, 7.628], [0.336, 3.021, 8.075]], "Zr": [[6.42, 1.615, 4.118], [1.123, 4.46, 2.652], [10.867, 6.81, 0.77], [3.915, 6.586, 0.139], [7.537, 3.027, 1.253], [4.149, 2.905, 0.935], [3.041, 1.52, 3.995], [6.322, 4.434, 6.633], [7.865, 6.052, 3.418], [10.696, 8.097, 3.727], [4.847, 7.671, 5.608], [6.756, 10.53, 10.645], [1.415, 4.451, 10.327], [3.458, 10.796, 0.332], [10.185, 5.431, 5.843], [2.489, 4.248, 5.785], [4.099, 9.794, 7.924], [7.502, 9.678, 5.908], [6.017, 9.26, 2.826], [1.472, 7.492, 7.149], [8.868, 0.068, 2.352], [7.751, 7.517, 0.609], [3.742, 2.247, 8.05]]}}, "structure_relaxed_by_dft": {"cubic_cell_side_angstrom": 10.955, "positions_angstrom": {"Hf": [[8.913, 5.29, 8.853], [9.469, 8.306, 8.692], [6.178, 7.406, 8.634], [0.619, 10.827, 8.247], [4.433, 5.159, 3.327]], "N": [[8.326, 2.051, 3.018], [3.082, 3.656, 3.65], [9.283, 6.761, 10.346], [5.864, 9.012, 7.109], [9.921, 10.065, 3.975], [6.287, 2.732, 8.063], [4.037, 7.066, 8.86], [4.173, 4.253, 7.334]], "O": [[8.04, 7.006, 8.016], [6.623, 8.28, 4.664], [6.456, 7.31, 2.316], [10.898, 2.963, 2.941], [2.578, 0.242, 8.071], [4.218, 8.52, 3.627], [3.153, 8.536, 6.516], [7.209, 10.592, 3.764], [7.189, 0.758, 6.148], [7.874, 4.963, 1.751], [1.716, 6.428, 10.72], [10.428, 0.34, 1.196], [9.153, 6.86, 4.772], [4.734, 0.503, 4.14], [9.0, 9.352, 7.087], [9.134, 7.386, 2.194], [1.617, 8.715, 3.276], [0.386, 10.614, 6.314], [3.291, 1.196, 1.84], [8.48, 4.596, 6.945], [3.621, 6.002, 5.063], [0.518, 7.371, 5.482], [5.88, 7.055, 10.724], [2.234, 3.592, 0.976], [5.911, 3.166, 10.784], [0.013, 4.717, 0.785], [5.755, 2.709, 2.372], [0.442, 3.706, 6.627], [10.061, 10.125, 9.758], [7.179, 0.33, 8.826], [1.841, 2.931, 8.741], [10.424, 6.46, 7.711], [6.174, 5.443, 4.374], [5.79, 6.391, 6.809], [1.506, 10.682, 10.494], [10.586, 1.588, 8.217], [0.151, 8.791, 0.87], [9.1, 4.257, 4.382], [10.054, 1.657, 5.03], [6.622, 5.129, 8.901], [1.334, 0.587, 4.091], [4.951, 0.662, 7.4], [3.897, 1.606, 10.227], [4.616, 4.964, 1.295], [8.22, 3.623, 10.084], [0.629, 8.731, 8.406], [3.114, 6.512, 2.393], [0.432, 6.4, 2.676], [2.918, 2.249, 6.043], [4.744, 9.923, 9.816], [3.329, 8.631, 1.099], [3.511, 4.756, 9.879], [0.906, 4.948, 4.672], [7.543, 8.758, 9.801], [5.338, 10.473, 1.273], [10.644, 4.119, 9.094], [7.708, 9.475, 1.353], [7.708, 1.037, 0.651], [5.854, 3.031, 5.302], [2.084, 5.618, 7.658]], "Si": [[6.708, 3.58, 9.448], [10.896, 0.225, 4.865], [3.607, 5.491, 8.363], [0.052, 10.224, 0.153], [2.942, 8.136, 2.641], [9.609, 2.763, 3.902], [6.536, 1.132, 7.609], [0.321, 3.008, 8.064]], "Zr": [[6.408, 1.621, 4.11], [1.141, 4.468, 2.654], [10.847, 6.792, 0.772], [3.907, 6.591, 0.138], [7.541, 3.044, 1.237], [4.146, 2.905, 0.926], [3.024, 1.509, 3.987], [6.332, 4.446, 6.61], [7.851, 6.079, 3.43], [10.678, 8.095, 3.735], [4.866, 7.646, 5.583], [6.754, 10.516, 10.618], [1.405, 4.433, 10.317], [3.454, 10.785, 0.32], [10.184, 5.432, 5.842], [2.503, 4.246, 5.772], [4.103, 9.779, 7.894], [7.539, 9.663, 5.872], [5.995, 9.262, 2.811], [1.471, 7.49, 7.144], [8.846, 0.07, 2.346], [7.724, 7.486, 0.616], [3.733, 2.228, 8.036]]}}, "run_times": ["melt and quench on the learned potential PET-MAD-S 1.6 (with VASP's single points, to correct its pressure), 6 runs (96 to 104 atoms): 5,183 to 6,110 s each on 4 vCPUs (Intel Xeon).", "r²SCAN+rVV10 relaxation in VASP, 6 runs (96 to 104 atoms): 220 to 741 s each on 16 vCPUs (AMD EPYC, Intel Xeon).", "r²SCAN response to a field in VASP, 4 runs (96 to 104 atoms): 852 to 3,499 s each on 16 vCPUs (AMD EPYC, Intel Xeon).", "r²SCAN+rVV10 force constants in VASP, 4 runs (96 to 104 atoms): 635 to 858 s each on 16 vCPUs (AMD EPYC).", "r²SCAN+rVV10 elastic constants in VASP, 6 runs (96 to 104 atoms): 802 to 991 s each on 16 vCPUs (AMD EPYC, Intel Xeon).", "HSE06 levels in VASP, 4 runs (96 to 104 atoms): 225 to 279 s each on 16 vCPUs (AMD EPYC, Intel Xeon).", "r²SCAN optical spectrum in VASP, 4 runs (96 to 104 atoms): 644 to 1,209 s each on 16 vCPUs (AMD EPYC, Intel Xeon)."]}